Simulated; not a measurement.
{"formula": "Sc3Ni4Sn2", "space_group": "P-3m1", "property": "orbital make-up of the electronic states", "method": {"name": "r²SCAN, with Löwdin's projections of the states", "program": "our DFT code", "known_error": "In our tests on 61 crystals, our DFT code and VASP agreed within 0.05 eV on a centre and 1 point on a share nine times in ten, but another choice of orbitals often changes a share by 10 to 60% of itself, and typically moves a centre by 0.1 eV, or by 0.3 for an early metal's d and 0.7 for a metal's p."}, "notes": ["Our DFT code projects the states on free atoms' orbitals, made orthogonal by Löwdin's method, and our own script averages over energy, so counts and shares are approximate.", "A shell's centre is the mean energy of the middle 80% of its filled states, over all its element's atoms, and its marks are the means around their 10% and 90% points. Its count includes its share of the bonds, so a formally empty shell has one too.", "Energies are from the Fermi level, and states are counted down to −12 eV, or −17 for Sc 3d, Sn 5s and Sn 5p. A shell may have gaps between its marks, so its centre is a mean and needn't be a level. Weight in a distant band can pull a mark far out, and the centre too.", "Densities of states are of both spins, and are converged to about 5%, except beside narrow peaks and in dips. Those at the Fermi level are averaged over about 0.1 eV, so beside a steep edge they take in its tail.", "The rest of the states lies in shells that aren't named, such as most elements' outer s, or in no orbital, as between the atoms. Most metals' empty p shells aren't projected on, so their neighbours' counts and shares take in part of that weight.", "The d shell of Sc is wide enough to take in part of the neighbours' states, so its weight in the filled states and at the Fermi level can be too high.", "These states are calculated without spin–orbit coupling, which would split Sn 5p."], "structure": {"cell": {"a": 4.411, "c": 8.402}, "sites": [["Sc", "1a", 0, 0, 0], ["Sc", "2d", "1/3", "2/3", 0.4115], ["Ni", "2c", 0, 0, 0.3458], ["Ni", "2d", "1/3", "2/3", 0.0933], ["Sn", "2d", "1/3", "2/3", 0.7836]], "relaxed_in": "r²SCAN", "starting_structure": "a calculated one from the Alexandria database"}, "values": {"filled_shells": {"Sc 3d": {"electrons_per_atom": 2.0, "centre_eV": -2.26, "lower_mark_eV": -5.2, "upper_mark_eV": -0.4}, "Ni 3d": {"electrons_per_atom": 8.9, "centre_eV": -1.86, "lower_mark_eV": -2.9, "upper_mark_eV": -0.8}, "Sn 5s": {"electrons_per_atom": 1.4, "centre_eV": -8.44, "lower_mark_eV": -9.5, "upper_mark_eV": -4.7}, "Sn 5p": {"electrons_per_atom": 3.3, "centre_eV": -3.5, "lower_mark_eV": -5.4, "upper_mark_eV": -0.8}}, "states_at_the_fermi_level_per_eV_per_atom": 0.65, "mean_states_per_eV_per_atom_in_ranges_from_the_fermi_level": {"−1.5 to 0 eV": 0.95, "−0.3 to 0 eV": 0.67, "0 to 0.3 eV": 0.47, "0 to 1.5 eV": 0.53}, "shares_at_the_fermi_level_percent": {"Ni 3d": 47, "Sc 3d": 30, "Sn 5p": 15, "Sn 5s": 1, "the rest": 7}, "states_at_the_fermi_level_per_eV_per_atom_of_its_element": {"Sc 3d": 0.59, "Ni 3d": 0.68, "Sn 5s": 0.022, "Sn 5p": 0.45}}, "ground_state": {"method": "r²SCAN", "program": "our DFT code", "energy_above_hull_meV_per_atom": 84, "magnetic_order": "none"}, "notes_on_the_results": {"notes": ["Within 1.5 eV of the Fermi level the density of states, per eV and atom and averaged over about 0.1 eV, is highest (2.16) at the lower end of that range. Within 1.5 eV of the Fermi level it is lowest (0.35) at +0.85 eV."]}, "run_times": {"this_property": ["Our DFT code, r²SCAN single point with density of states (9 atoms, 405 k-points, 2,312-point k-mesh for the density of states): 16 s on 16 vCPUs (AMD EPYC)."]}}